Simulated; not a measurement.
{"formula": "Ba2InRuO6", "space_group": "Fm-3m", "property": "band gap and magnetic moments under pressure", "method": {"name": "r²SCAN, from cells of slightly less and more volume with the shape and atoms relaxed, at 0 K", "program": "dft", "known_error": "In our tests of r²SCAN on nine mostly stiff crystals without moments, the gap's dE/d ln V was on average 1.0 eV from the measured one and its dE/dP 7 meV per GPa, though a soft crystal's error per GPa can be many times that, and those tests say nothing of a magnet's slopes."}, "notes": ["The remaining notes are on the crystal's structure and ground state.", "r²SCAN can choose the wrong magnetic order, or give one to a crystal that really has none."], "caution": "Some of these results are doubtful; see the notes after them.", "structure": {"cell": {"a": 8.216}, "sites": [["Ba", "8c", 0.25, 0.25, 0.25], ["In", "4a", 0, 0, 0], ["Ru", "4b", 0.5, 0.5, 0.5], ["O", "24e", 0.2614, 0, 0]], "relaxed_in": "r²SCAN", "starting_structure": "a calculated one from the Alexandria database"}, "values": {"gap_slope_with_pressure_meV_per_GPa": -3.3, "gap_slope_with_log_volume_eV": 0.52, "least_direct_gap_slope_with_log_volume_eV": null, "log_moment_slope_with_log_volume": 0.13, "hydrostatic_bulk_modulus_GPa": 156}, "ground_state": {"method": "r²SCAN", "program": "dft", "energy_above_hull_meV_per_atom": 0, "band_gap_eV": 1.26, "magnetic_order": "antiferromagnetic"}, "notes_on_the_results": {"notes": ["With 2% less and more volume (steps of 0.02 in ln V), and the shape and atoms relaxed, in the same magnetic order, the pressure changes by +3.27 and −2.97 GPa, which is a bulk modulus of 156 GPa.", "The r²SCAN gap changes by −11 meV when squeezed and by +10 meV when stretched, so dE/d ln V is 0.52 eV and dE/dP is −3.3 meV per GPa.", "The least direct gap changes by −10 meV when squeezed and by −1 meV when stretched. Those make no single slope. The squeezed side alone gives a dE/d ln V of 0.49 eV and the stretched side −0.03, and neither counts as a result.", "The integral of the spin density's size, which is 0.31 μB per atom, changes by −0.25% when squeezed and by +0.25% when stretched, so d ln m/d ln V is 0.13.", "A slope of under 1 eV in the volume is within the method's error, so even its sign is unsure.", "The remaining notes are on the crystal's structure and ground state.", "Without a U, the gap in r²SCAN of a compound with moments on an open d shell can be several times too narrow.", "The ground state leaves out spin–orbit coupling, which is strong on Ru, and can change or remove the moments, and with them the order and any gap."]}, "run_times": {"this_property": ["r²SCAN relaxation in a fixed cell, 5 runs (20 atoms, 150 k-points, spin-polarised): from 9 s (1 step) to 17 s (3 steps) on 16 vCPUs (AMD EPYC), summing to 72 s.", "r²SCAN single point with band energies, 3 runs (20 atoms, 150 k-points, bands at 17 k-points, spin-polarised): 11 to 14 s each on 16 vCPUs (AMD EPYC), summing to 37 s.", "Together these used 29 vCPU-minutes."]}}